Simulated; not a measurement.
{"formula": "InGa2Sb3", "space_group": "Cc", "property": "pair of antisites", "of": {"defect": "Ga and In on each other's sites", "charge": 0}, "method": {"name": "r²SCAN+rVV10 supercell, relaxed in a fixed cell", "program": "dft", "known_error": "It wasn't checked against measurement; in our tests larger cells changed it by up to 0.52 eV, and may change it by more where the two atoms aren't neighbours or leave their sites."}, "notes": ["Two nearby atoms of unlike elements, from among Ga, In and Sb, were exchanged in a supercell of 60 atoms that repeats every 12.5 Å, and all atoms were relaxed in the fixed cell.", "Only the neutral defect was calculated, though in a crystal with a gap a charged one may cost less.", "An element's sites are numbered in the order in which the structure lists them.", "The values leave out spin–orbit coupling.", "The remaining notes are on the crystal's structure and ground state.", "The ground state's two gaps alone don't show whether spin–orbit coupling has inverted the bands.", "With spin–orbit coupling a gap in r²SCAN+rVV10 is usually too narrow, unless the bands are inverted, so it needn't be nearer the real one than the gap without."], "caution": "The crystal's structure or ground state is in some doubt; see the notes after the results.", "values": {"energy_to_exchange_two_nearby_atoms_eV": 0.03}, "structure": {"cell": {"a": 7.64, "b": 13.249, "c": 7.629, "beta": 109.3}, "sites": [["In", "4a", 0, 0.0855, 0], ["Ga", "4a", 0.0002, 0.4168, -0.0002], ["Ga", "4a", 0.4995, 0.246, 0.9993], ["Sb", "4a", 0.3652, 0.4079, 0.1119], ["Sb", "4a", 0.3684, 0.2412, 0.6294], ["Sb", "4a", 0.3898, 0.0817, 0.1312]], "relaxed_in": "r²SCAN+rVV10", "starting_structure": "a calculated one from the Alexandria database"}, "ground_state": {"method": "r²SCAN+rVV10", "program": "dft", "energy_above_hull_meV_per_atom": 7, "magnetic_order": "none"}, "notes_on_the_results": {"notes": ["The cheapest pair is Ga2–In (4.50 Å), whose exchange takes 0.03 eV.", "The mean distance to the atoms that were nearest to each site goes from 2.65 to 2.80 Å with In on Ga2's site (4 Sb) and from 2.81 to 2.66 Å with Ga on In's site (4 Sb).", "The crystal's gap in r²SCAN+rVV10 is 0.32 eV, and the swap leaves no level deep in it, and no free electrons or holes.", "A learned potential (PET-OMat) gave DFT its first guesses, and found no other low minimum by pushing the atoms around this pair, leaving aside any in which it goes back. Also relaxed: Ga2–In (4.37 Å), 0.02 eV higher; Ga2–In (4.42 Å), 0.03 eV higher; Ga1–In (4.39 Å), 0.03 eV higher; Ga1–In (4.42 Å), 0.05 eV higher. Further pairs were relaxed only with that potential, which puts Ga2–Sb3 (2.65 Å), Ga1–Sb2 (2.65 Å), Ga1–Sb3 (2.65 Å) and 7 more higher, though it can misrank them.", "The remaining notes are on the crystal's structure and ground state.", "In r²SCAN+rVV10, a gap as narrow as this crystal's is often half the real one, or less."]}, "run_times": {"this_property": ["The learned potential PET-OMat, relaxations of a supercell with an antisite pair (60 atoms, 15 defect positions): 31 s on 16 vCPUs (Intel Xeon).", "r²SCAN+rVV10 relaxation in a fixed cell, 6 runs (60 atoms, 6 k-points, 4 steps): 45 to 79 s each on 16 vCPUs (Intel Xeon), summing to 6.0 min.", "r²SCAN+rVV10 single point, 16 runs: from 15 s (12 atoms, 120 k-points) to 3.1 min (60 atoms, 24 k-points) on 16 vCPUs (Intel Xeon), summing to 27 min.", "r²SCAN+rVV10 single point (12 atoms, 30 k-points): 17 s on 4 vCPUs (Intel Xeon).", "Together these used 9.0 vCPU-hours.", "Its runs, timed or not, include those on the perfect crystal."]}}